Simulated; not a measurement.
{"formula": "Hf3Zr2Pt2", "space_group": "C2/m", "property": "relaxed structure and formation energy", "method": {"name": "r²SCAN", "program": "dft", "known_error": "On alloys and other crystals with few anions or none in our tests, it missed measured formation enthalpies by 0.05 eV per atom and volumes by 1.5% on average. Its competing phases and elements may have used any of our builds. Put on one zero, their energies agreed within 0.13 meV per atom in nine of ten, but about one magnetic run in fifty ended in another state."}, "notes": ["A learned potential took the relaxation's first steps, and DFT finished it. No distortion of lower symmetry was looked for, except any that an order of spins or orbitals brings, so the crystal may be unstable against one.", "The values with spin–orbit coupling rest on a further run, with no atom moved. All the others leave it out.", "The hull is built from a list of measured and predicted phases of these elements, in the same method. Most of those were relaxed by a learned potential and then loosely by DFT, which in a few left the potential's cell as it was.", "In our tests the cohesive energies of 22 transition metals missed by 0.4 eV per atom on average, and a compound carries its elements' errors in proportion.", "The states at the Fermi level are averaged over about 0.1 eV.", "A label such as Hf1 counts that element's sites, in the structure's order.", "The formation energy is relative to hcp Hf, ω-Zr (lower in r²SCAN than its usual form) and fcc Pt.", "Our list of phases has no other structure of this formula, so none was compared."], "values": {"formation_energy_eV_per_atom": -0.675, "energy_above_hull_meV_per_atom": 52, "cohesive_energy_eV_per_atom": 6.65, "band_gap_eV": 0.0, "states_at_fermi_level_per_eV_per_atom": 0.78, "unenhanced_sommerfeld_coefficient_mJ_per_K2_per_mol_of_atoms": 1.83, "density_g_per_cm3": 12.51, "volume_Å3_per_atom": 21.01, "magnetic_order": "none", "formation_energy_with_spin_orbit_eV_per_atom": -0.682, "band_gap_with_spin_orbit_eV": 0.0, "states_at_fermi_level_with_spin_orbit_per_eV_per_atom": 0.77, "dimensions_of_bonding": 3, "is_polar": false, "nearest_neighbours_Å": {"Hf–Pt": 2.68, "Zr–Pt": 2.86}, "neighbours": {"Hf1": "4 Pt at 2.68 Å, 6 Zr (4 at 3.23 and 2 at 3.61 Å) and 4 Hf at 3.40 Å", "Hf2": "3 Pt (2 at 2.71 and 1 at 2.81 Å), 6 Hf (1 at 3.03, 2 at 3.36 and 3 at 3.40 Å) and 4 Zr (2 at 3.37 and 2 at 3.38 Å)", "Zr": "4 Pt (2 at 2.86, 1 at 3.41 and 1 at 3.47 Å, the nearest two 73° apart), 7 Hf at 3.23 to 3.61 Å and 4 Zr (2 at 3.37 and 2 at 3.40 Å)", "Pt": "5 Hf (2 at 2.68, 2 at 2.71 and 1 at 2.81 Å), 4 Zr (2 at 2.86, 1 at 3.41 and 1 at 3.47 Å) and 2 Pt at 3.40 Å"}, "lowest_mixture_of_other_formulas": [{"formula": "HfZrPt", "space_group": "Pnma", "share_of_atoms": 0.571, "formation_energy_eV_per_atom": -0.842, "structure_is_by_analogy": true}, {"formula": "Hf2Pt", "space_group": "Fd-3m", "share_of_atoms": 0.286, "formation_energy_eV_per_atom": -0.846, "structure_is_by_analogy": true}, {"formula": "HfZr2", "space_group": "P6/mmm", "share_of_atoms": 0.143, "formation_energy_eV_per_atom": -0.03, "structure_is_from": "OQMD"}], "energy_above_that_mixture_meV_per_atom": 52}, "structure": {"cell": {"a": 11.429, "b": 3.4, "c": 8.332, "beta": 114.71}, "sites": [["Hf", "2a", 0, 0, 0], ["Hf", "4i", 0.1119, 0, 0.4478], ["Zr", "4i", 0.3471, 0, 0.1815], ["Pt", "4i", 0.335, 0, 0.766]], "relaxed_in": "r²SCAN", "before_relaxation": {"source": "a calculated one from the Alexandria database", "space_group": "C2/m", "cell": {"a": 11.463, "b": 3.393, "c": 8.357, "beta": 114.73}, "sites": [["Hf", "2a", 0, 0, 0], ["Hf", "4i", 0.1122, 0, 0.4498], ["Zr", "4i", 0.3487, 0, 0.1799], ["Pt", "4i", 0.3347, 0, 0.7656]]}}, "notes_on_the_results": {"notes": ["No lower state came from starting with parallel or opposed spins."]}, "run_times": {"relaxation_and_ground_state": ["The learned potential PET-MAD, first guess at the structure, which DFT may not use (7 atoms): 11 s on 4 vCPUs (AMD EPYC).", "r²SCAN single point, 13 runs (7 atoms): from 13 s (240 k-points, light settings) to 37 s (240 k-points, spin-polarised, light settings) on 4 vCPUs (AMD EPYC), summing to 5.8 min.", "r²SCAN single point, 5 runs: from 14 s (7 atoms, 735 k-points) to 33 s (14 atoms, 144 k-points, spin-polarised, light settings) on 16 vCPUs, summing to 1.9 min.", "r²SCAN relaxation (7 atoms, 288 k-points, 8 steps): 19 s on 16 vCPUs (AMD EPYC).", "r²SCAN single point with band energies (7 atoms, 288 k-points, bands at 420 k-points): 15 s on 16 vCPUs (AMD EPYC).", "r²SCAN single point with density of states (7 atoms, 135 k-points, 1,080-point k-mesh for the density of states): 17 s on 16 vCPUs (AMD EPYC).", "r²SCAN+SOC single point with density of states (7 atoms, 135 k-points, 1,080-point k-mesh for the density of states): 41 s on 16 vCPUs (AMD EPYC).", "Together these used 79 vCPU-minutes."]}}